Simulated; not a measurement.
{"formula": "PtGaSb", "space_group": "F-43m", "property": "plasma frequency and Fermi velocity", "method": {"name": "r²SCAN", "program": "The DFT code and BoltzTraP2 26.3.1", "known_error": "In our tests on 28 metals, its plasma frequencies missed the measured ones by 13% in the median and were mostly too high, most of all in the magnets Fe and FeSn, at 1.7 and 2.6 times the measured."}, "notes": ["BoltzTraP2 interpolated the bands from 120 irreducible k-points. The sums over the Fermi surface are at 300 K, without spin–orbit coupling. The plasma frequency is Drude's, unscreened. All electrons are taken to have one mean free path λ, which isn't calculated. Correlations that make electrons heavier are left out."], "values": {"plasma_frequency_eV": 5.69, "rms_fermi_velocity_1e5_m_per_s": 9.1, "resistivity_times_mean_free_path_1e-16_ohm_m2": 14.3}, "structure": {"cell": {"a": 6.26}, "sites": [["Pt", "4a", 0, 0, 0], ["Ga", "4c", 0.25, 0.25, 0.25], ["Sb", "4d", 0.75, 0.75, 0.75]], "relaxed_in": "r²SCAN", "starting_structure": "a calculated one from the Open Quantum Materials Database"}, "ground_state": {"method": "r²SCAN", "program": "dft", "energy_above_hull_meV_per_atom": 139, "magnetic_order": "none"}, "notes_on_the_results": {"notes": ["On their own k-mesh, these sums have 0.31 states per eV and atom at the Fermi level."]}, "run_times": {"this_property": ["r²SCAN single point with band energies, 3 runs (3 atoms, 9×9×9 k-mesh): from 4 s (bands at 120 k-points) to 9 s (bands at 320 k-points) on 4 vCPUs, summing to 20 s.", "BoltzTraP2, band interpolation and Boltzmann transport, 2 runs (3 atoms, 3 bands): 7 s (56 irreducible k-points) and 7 s (120 irreducible k-points) on 4 vCPUs (AMD EPYC).", "Together these used 2.3 vCPU-minutes."]}}